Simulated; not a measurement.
{"formula": "SnNb2O6", "space_group": "C2/c", "property": "relaxed structure and ground state", "method": {"name": "revPBE+D3", "program": "dft", "in_general": "The crystal is relaxed with density functional theory in a plane-wave PAW code, using revPBE+D3, with spin. That is revPBE, a GGA functional, with the D3(BJ) correction for dispersion forces. DFT starts from a learned potential's guess (PET-MAD or PET-OMat) where that lies near the starting structure, and from the starting structure too where the guess goes far. A few collinear magnetic orders are tried wherever a moment survives, and the relaxation keeps the starting symmetry unless such an order lowers it. All this is at 0 K, for perfectly ordered crystals, without zero-point energy, spin–orbit coupling or a Hubbard U."}, "structure": {"cell": {"a": 17.142, "b": 4.895, "c": 5.592, "beta": 91.07}, "sites": [["Sn", "4e", 0, 0.2381, 0.25], ["Nb", "8f", 0.1695, 0.2397, 0.6781], ["O", "8f", 0.0726, 0.0813, 0.594], ["O", "8f", 0.1419, 0.4575, 0.9319], ["O", "8f", 0.2193, 0.062, 0.3505]], "relaxed_in": "revPBE+D3", "starting_structure": "a measured one from the Crystallography Open Database", "before_relaxation": {"space_group": "C2/c", "cell": {"a": 17.093, "b": 4.877, "c": 5.558, "beta": 90.85}, "sites": [["Sn", "4e", 0, 0.2405, 0.25], ["Nb", "8f", 0.1699, 0.2419, 0.6723], ["O", "8f", 0.0731, 0.0799, 0.5987], ["O", "8f", 0.1426, 0.4581, 0.9308], ["O", "8f", 0.2192, 0.0632, 0.3527]]}}, "values": {"volume_Å3_per_atom": 13.03, "density_g_per_cm3": 5.67, "formation_energy_eV_per_atom": -2.264, "band_gap_eV": 1.89, "least_direct_gap_eV": 1.97, "magnetic_order": "none"}, "measured": ["Measured at an unlisted temperature: a = 17.093 Å, b = 4.877 Å, c = 5.558 Å and β = 90.85° (Ercit and Černý, The Canadian Mineralogist 26, 899, 1988; COD 9004194). The relaxed volume is 1.3% larger. In the measured cell, the relaxed fractional coordinates put every atom within 0.04 Å of its measured place."], "notes_on_the_results": {"notes": ["Relaxed SnNb₂O₆: space group C2/c, 18 atoms in the primitive cell, 13.03 Å³ per atom, 5.67 g/cm³", "Neighbours: Sn has 4 O (2 at 2.19 and 2 at 2.40 Å) [SnO₄, all to one side, with angles of 75, 79, 89 and 143°]. Nb has 6 O at 1.84 to 2.21 Å [NbO₆ octahedron, uneven bonds, angles 76 to 101°]. O1 has 1 Nb at 1.89 Å and 2 Sn at 2.19 and 2.40 Å. O2 has 2 Nb at 1.84 and 2.07 Å (150° apart). O3 has 3 Nb (1 at 1.95, 1 at 2.15 and 1 at 2.21 Å). The shortest Nb–Nb distance is 3.43 Å, Sn–Sn 3.64 Å and Sn–Nb 3.73 Å.", "Formation energy: −2.264 eV per atom, from white Sn (space group I4_1/amd; revPBE+D3 puts this form 96 meV per atom lower than grey Sn), bcc Nb (space group Im-3m) and O₂ molecules.", "Magnetism: no moments survive from a start with parallel spins.", "Band gap (revPBE+D3): 1.89 eV, indirect, from the zone-boundary point k = (1, 0, 0) to a point near k = (0.97, 0.27, −0.13). The least direct gap is 1.97 eV, at a point near k = (0.98, 0.2, 0.06). Here k is in the reciprocal axes of the conventional cell."]}, "run_times": {"this_calculation": ["revPBE+D3 single point, 2 runs (18 atoms): 19 s (36 k-points, spin-polarised) and 23 s (196 k-points) on 4 vCPUs (Intel Xeon).", "revPBE+D3 relaxation (18 atoms, 36 k-points, 8 steps): 25 s on 4 vCPUs (Intel Xeon).", "revPBE+D3 single point with band energies (18 atoms, 36 k-points, bands at 94 k-points): 9 s on 16 vCPUs (Intel Xeon).", "revPBE+D3 single point with band energies, 2 runs (18 atoms, 36 k-points): 9 s (bands at 15 k-points) and 17 s (bands at 38 k-points) on 4 vCPUs (Intel Xeon).", "s-dftd3, D3 dispersion energies at several volumes (18 atoms): 1 s on 4 vCPUs (Intel Xeon).", "Together these used 8.7 vCPU-minutes."]}}